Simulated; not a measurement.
{"step": "H2O2* → OOH* + H*", "covered_by": "O*, 12 in the cell, or 11.9 a nm²", "face": "Rh(111)", "about": "Part of a network of reactions for the thermal atomic layer deposition of Rh on itself. The slab was cut from the crystal at rev-vdW-DF2's lattice (a = 3.811 Å), and is 6.6 Å thick, with its lowest 50% of atoms held. In rev-vdW-DF2's tests of this slab with Cl, CO and an adatom, a finer k-mesh than the energies' moved an energy of adsorption by up to 0.01 eV (0.6%), a wider cell (where the site was the same) by 0.04 eV (2.1%), and more held layers by 0.06 eV (3.0%), where the percentages are of those energies' mean size. The clean slab has no moment in rev-vdW-DF2, but r²SCAN+rVV10 has a magnetic state that is 3 meV an atom lower, which isn't used.", "method": "Plane-wave PAW DFT in our DFT code. rev-vdW-DF2 made the structures and vibrations, from starts that learned potentials proposed, and r²SCAN+rVV10, optB88-vdW and RPBE are single points on those structures. optB88-vdW is close kin to rev-vdW-DF2, so their agreement shows little. RPBE has no dispersion, so it binds large fragments too weakly, to the slab and to each other. A star marks what is adsorbed. Energies are electronic, with no zero-point energy unless they say so. PET-MAD ran with D3 dispersion. The slab is Rh64, with its lowest 32 atoms held, in a cell of 1.01 nm² by 22.5 Å, with a dipole correction. Its k-mesh is 2×2 shifted for structures and 3×3 shifted for energies, which are extrapolated from a Gaussian smearing of 0.2 eV. Each energy had a search for lower electronic states. rev-vdW-DF2's also tested for a magnet, and the other methods have spin only where it found one. In a bond or a structure the slab's atoms are marked (s) and the layer's (l), and z is from the slab's highest atom under the layer alone. Atoms count as bonded within 1.22 times the sum of their covalent radii plus 0.1 Å, and hollows of different stacking aren't told apart. Wavenumbers are with the slab held still, so by the reduced mass the stretch of a bond to one of its atoms is too low, by up to about half where that atom is much the lighter. The layer is held still too, so the stretch of a heavy atom's bond to one of its light atoms can be several times too low. The layer's copies are spectators, and whatever the equation names is added to them. Every structure has that same count, which stay whole on the slab but are arranged anew, and its energy is taken against the layer alone, as its own search arranged it, which needn't be the lowest way. What is added can squeeze the spectators into the rest of a small cell, which can cost more than on a wide face at this coverage. Only a metal atom that is added, bare or in a complex, may bond to spectators, and not if one of its ligands is their like. Any other bond to one counts as another species, and so as another step. Whether such a layer would form, or last at a process's temperature, isn't tested here. Each reactant and product is at its lowest found, in a cell of its own with the whole layer.", "the_layer_alone_in_rev-vdW-DF2": {"copies_by_their_bonds": {"O to 3 Rh": 12}}, "search": "The learned potential PET-MAD began 18 scans and 40 guesses with the bonds half made, tried tops in 80 further arrangements of the spectators, and refined the lowest. DFT tried 3 of its lowest paths, and a lower one may exist. Moves between sites, of the spectators too, are taken to be faster than the step.", "known_errors": ["Against 15 barriers of small molecules on Ru, Rh, Ir and NiAl, derived from measurements (three are those of functionals that match molecular beams, one of them RPBE), the mean absolute error was 0.41 eV (46% of the mean size) in rev-vdW-DF2, 0.50 (55%) in r²SCAN+rVV10, 0.35 (39%) in optB88-vdW and 0.16 (18%) in RPBE. On average rev-vdW-DF2 put the 7 from the gas 0.56 eV (77%) too low, the 5 splittings on the surface 0.29 eV (31%) too low and the 3 recombinations 0.28 eV (22%) too high. In rev-vdW-DF2, 29 differences between them of over 0.2 eV (0.87 on average) were 58% off, and 86% had the right sign. So rev-vdW-DF2 missed our pass mark (0.2 eV and 25%, with differences under 50% off and 85% right in sign). RPBE met it. Trends between faces are barely tested. No measured case had a halogen, a precursor or a large ligand, or was on Mo or a silicide.", "That check is of clean faces. Among spectators only two values were checked, water's binding among O on Ru and CO's barrier to burning among O on Rh (with 0.44 of a layer, against the measured 0.5), and the mean absolute error was 0.18 eV (20% of the mean size) in rev-vdW-DF2, 0.33 (37%) in r²SCAN+rVV10, 0.18 (21%) in optB88-vdW and 0.27 (30%) in RPBE. These are too few for a pass.", "A lower arrangement may exist. A fragment that is no step's reactant has seldom had such a start.", "Of 161 random states and tops on covered faces, a search twice as long from another seed found one lower by over 0.1 eV for 29 (18%), by 1.12 eV at most, and only a higher one for 25. It found one for 1 of the 2 that had none.", "In 14 random cases with no spin in the narrower cells, VASP's r²SCAN+rVV10 gave the saddles' heights over their two ends within 0.008 eV of this program's on average (1.0% of their mean size), and 0.04 eV at worst."], "outcome": "The top is a saddle that was converged on DFT's forces, with a negative curvature along its mode. DFT relaxations from its two sides gave the structures before and after it. Those could stop at 0.05 eV/Å, so either may be a shelf and no true minimum.", "top_above_the_reactants_eV": {"covered": {"rev-vdW-DF2": 1.11, "r²SCAN+rVV10": 1.19, "optB88-vdW": 1.19, "RPBE": 1.23, "range": "0.12 eV, 10% of their mean size (0.08 eV without RPBE)"}}, "top_above_the_free_molecule_eV": {"covered": {"rev-vdW-DF2": 0.46, "r²SCAN+rVV10": 0.28, "optB88-vdW": 0.45, "RPBE": 1.18, "range": "0.90 eV, 152% of their mean size (0.18 eV without RPBE)", "signs": "agree"}}, "top_above_the_products_eV": {"covered": {"rev-vdW-DF2": 0.08, "r²SCAN+rVV10": 0.25, "optB88-vdW": 0.11, "RPBE": 0.11, "range": "0.17 eV, 124% of their mean size (0.17 eV without RPBE)"}}, "reaction_energy_eV": {"covered": {"rev-vdW-DF2": 1.03, "r²SCAN+rVV10": 0.94, "optB88-vdW": 1.08, "RPBE": 1.11, "range": "0.17 eV, 16% of their mean size (0.14 eV without RPBE)", "signs": "agree"}, "clean": {"rev-vdW-DF2": -0.26, "r²SCAN+rVV10": -0.25, "optB88-vdW": -0.24, "RPBE": -0.1}}, "rates": {"about": "By transition-state theory, at kT/h over the highest in free energy of the top and the two sides, with no tunnelling, diffusion or count of equivalent paths. Where two fragments meet, a constant is per site, and is to be multiplied by both coverages. The adsorbate's atoms vibrate harmonically on a rigid slab, with imaginary modes and those under 50 cm⁻¹ raised to that, which understates the entropy of what is loosely bound. They leave out the layer's own vibrations and the entropy of its arrangements.", "°C": [200, 300, 400], "forward": {"rev-vdW-DF2_zero_point_change_to_the_top_eV": -0.21, "rev-vdW-DF2_prefactor_over_the_top_at_300_°C_per_s": "2.0e+12", "log10_rate_constant_per_s": {"rev-vdW-DF2": [2.6, 4.4, 5.6], "r²SCAN+rVV10": [1.8, 3.7, 5.0], "optB88-vdW": [1.8, 3.6, 5.0], "RPBE": [1.4, 3.3, 4.7], "range": [1.2, 1.1, 0.9], "range_without_RPBE": [0.8, 0.8, 0.6]}}, "backward": {"rev-vdW-DF2_zero_point_change_to_the_top_eV": -0.07, "rev-vdW-DF2_prefactor_over_the_top_at_300_°C_per_s": "9.0e+12", "log10_rate_constant_per_s": {"rev-vdW-DF2": [12.8, 12.9, 12.9], "r²SCAN+rVV10": [11.0, 11.4, 11.7], "optB88-vdW": [12.5, 12.6, 12.7], "RPBE": [12.4, 12.6, 12.7], "range": [1.8, 1.5, 1.2], "range_without_RPBE": [1.8, 1.5, 1.2]}}, "from_the_gas": {"about": "Of an ideal gas that is trapped at every collision, and then either leaves or takes this step, on 15 sites a nm². It assumes a free way to where the path begins, which may be a ready hole in the layer, so the real chance may be orders of magnitude lower.", "collisions_per_site_and_s_at_10_Pa": [14000.0, 13000.0, 12000.0], "log10_chance_per_collision_if_the_way_in_is_free": {"rev-vdW-DF2": [-7.1, -6.4, -5.8], "r²SCAN+rVV10": [-5.3, -4.9, -4.6], "optB88-vdW": [-7.0, -6.3, -5.8], "RPBE": [-14.8, -12.8, -11.3], "range": [9.5, 7.9, 6.7], "range_without_RPBE": [1.8, 1.5, 1.2]}}}, "in_rev-vdW-DF2": {"apart": {"H2O2*": "O to 1 Rh", "H*": "H to 3 Rh", "OOH*": "O to 2 Rh"}, "along_the_path": {"before": {"eV_against_the_top_on_the_structures_mesh": -1.12, "parting_O3–H4_Å": 0.99, "bonded": "O to 1 Rh"}, "top": {"eV_against_the_top_on_the_structures_mesh": 0.0, "parting_O3–H4_Å": 1.51, "bonded": "O to 1 Rh; H to 2 Rh"}, "after": {"eV_against_the_top_on_the_structures_mesh": -0.24, "parting_O3–H4_Å": 2.12, "bonded": "O to 1 Rh; H to 3 Rh"}}, "at_the_top": {"bonds_to_the_slab_Å": {"O3–Rh(s)": [2.07], "H4–Rh(s)": [1.8, 1.99]}, "own_bonds_Å": {"O1–H2": 0.99, "O1–O3": 1.43}, "bader_charge_e": -0.12, "bader_charges_e": {"O1": -0.49, "H2": 0.57, "O3": -0.37, "H4": 0.17}, "work_function_eV": {"the_layer_alone": 6.73, "with_it": 6.52}, "wavenumbers_cm-1": "891i 99 104 213 244 378 390 657 845 954 1342 3475", "to_the_nearest_spectators_Å": ["H2–O(l) 2.28", "H4–O(l) 2.39", "H4–O(l) 2.72"], "structure_Å": "O1 0.00 0.00 2.63; H2 -0.66 0.73 2.68; O3 1.03 0.63 1.87; H4 1.93 -0.35 1.14; Rh(s) 0.74 0.54 -0.18; Rh(s) 2.12 -1.71 -0.02; O(l) -1.73 2.05 1.15; O(l) 0.75 -2.43 1.19; O(l) 3.47 -2.59 1.14"}}, "notes": ["The clean face's top is no saddle."], "doubts": ["Some of these results are doubtful; see the notes after them."], "notes_on_the_results": {"doubts": ["In rev-vdW-DF2 1 of 3 starts of H2O2* on the clean face didn't stay as they were. The lowest of those became 2 OH*, 2.79 eV below the given state, which may be short-lived.", "In rev-vdW-DF2 1 of 6 starts of OOH* didn't stay as they were. The lowest of those became OH* + O*, 1.38 eV below the given state, which may be short-lived.", "OOH* on the clean face has no bond to the surface, but a Bader charge of -0.66 e in rev-vdW-DF2. The energy of such a transfer of charge depends on the cell's area, and these functionals tend to overstate it.", "In rev-vdW-DF2 3 of 4 starts of OOH* on the clean face didn't stay as they were. The lowest of those became OH* + O*, 2.87 eV below the given state, which may be short-lived."]}, "run_times": ["a search for a fragment's layers with the learned potential PET-MAD (84 atoms): 712 s on 16 vCPUs (AMD EPYC).", "anneals by molecular dynamics, and relaxations with a learned potential, and not DFT (76 atoms): 110 s on one shared H100.", "relaxations with a learned potential, and not DFT (76 atoms): 1 s on one shared H100.", "rev-vdW-DF2 relaxation of a slab in our DFT code, 5 runs (76 atoms): 27 to 144 s each on 16 vCPUs (AMD EPYC, Intel Xeon).", "rev-vdW-DF2 single point on a slab in our DFT code, with a search for lower electronic states, 3 runs (76 to 80 atoms): 16 to 351 s each on 16 vCPUs (AMD EPYC).", "a search for a fragment's poses with the learned potential PET-MAD (68 atoms): 229 s on 16 vCPUs (AMD EPYC).", "a search for a step's saddles with the learned potential PET-MAD, 2 runs (68 to 80 atoms): 1,704 to 1,823 s each on 16 vCPUs (AMD EPYC, Intel Xeon).", "a search for a fragment's poses among spectators with the learned potential PET-MAD (80 atoms): 244 s on 16 vCPUs (Intel Xeon).", "rev-vdW-DF2 search for a saddle and its ends in our DFT code, with the learned potential PET-MAD choosing the steps (80 atoms): 754 s on 16 vCPUs (Intel Xeon).", "r²SCAN+rVV10 single point on a slab in our DFT code, with a search for lower electronic states, 2 runs (76 to 80 atoms): 114 to 255 s each on 16 vCPUs (AMD EPYC).", "optB88-vdW single point on a slab in our DFT code, with a search for lower electronic states, 2 runs (76 to 80 atoms): 37 to 104 s each on 16 vCPUs (AMD EPYC, Intel Xeon).", "RPBE single point on a slab in our DFT code, with a search for lower electronic states, 2 runs (76 to 80 atoms): 30 to 60 s each on 16 vCPUs (AMD EPYC, Intel Xeon).", "rev-vdW-DF2 force constants of an adsorbate by finite differences in our DFT code (80 atoms): 427 s on 16 vCPUs (Intel Xeon)."]}